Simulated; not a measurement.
{"material": "Pm-3m HoHg(110) on Cmcm YSi(001)", "family": "joints between two conductors", "design": {"substrate": "YSi", "film": "HoHg", "fit": 1}, "method": "One abrupt interface between two stoichiometric slabs in vacuum, at 0 K, with the film strained to the substrate. Indices are on the axes of each space group's standard setting. Each crystal was relaxed beforehand in r²SCAN+rVV10 in VASP. The learned potential PET-MAD ranked its faces and endings, and with D3 chose the arrangement, and but for magnetic metals and some other magnets set the film's thinning and inner displacements and each slab's far face, which DFT holds as they are. r²SCAN+rVV10 in our DFT code (PAW, 480 eV, dipole correction) relaxed up to 6 Å on each side of the interface, and the same atoms of each slab alone, for up to three pairs of endings. The values are those of the pair with the highest work of separation less the cost of its two cuts, which is the potential's less what the bare slabs gain in DFT.", "check_against_measurements": {"summary": "The works were compared with published values for 30 pairs. The 6 pairs of solid elements, whose values rest on estimated surface energies, were 0.27 J/m² off (root mean square), but the 24 of a metal on a carbide, nitride or boride, mostly measured as liquid drops and then raised by 28% (the median by which the solid metals' calculated surface energies exceed their liquids' measured surface tensions), were 1.3 J/m² too high on average, and their differences hardly beat predicting none (1.15 against 1.26 J/m²). The work functions of 41 faces, nearly all of elements, were 0.31 eV off, and 0.11 eV too low on average. Works between other compounds, and the distance, are unchecked. About a fifth of the library was added after this comparison: most of its magnets, ordered alloys and semimetals, every crystal of over 24 atoms, and those with Pr, Nd or a noble gas.", "properties": {"work of separation": {"bar": "missed, with an error in a change of 1.18 J/m², against a bar of 0.45 and 1.44 for predicting no change", "least_change_taken_as_resolved": "1.45 J/m²"}, "contact potential": {"bar": "missed, with an error in a change of 0.41 eV, against a bar of 0.30 and 0.82 for predicting no change", "least_change_taken_as_resolved": "0.45 eV"}}}, "known_limit": "Where our DFT code holds a lanthanide's 4f shell in the core, it uses pslibrary's PAW files with an added f projector. That projector was set by agreement with VASP, so a repeat in VASP isn't wholly independent.", "warnings": ["The 4f electrons of Ho are held in the core, as for a trivalent atom, by pslibrary's PAW files with an added f projector that was set by agreement with VASP.", "Nothing tests how far the two crystals would react in time, or whether this interface could be grown. Other faces, endings or oxygen contents can give very different values."], "substrate": {"formula": "YSi", "space_group": "Cmcm", "lattice_lengths_A": [4.276, 10.526, 3.837], "face": "(001)", "cells_in_the_ending": 1, "outer_planes_before_relaxing": "YSi, YSi at 1.9 Å", "on_the_relaxed_bare_face": "each element's outermost atom lies at a depth of 0.0 Å for Si and 0.0 Å for Y", "bare_work_function_eV": 3.22}, "film": {"formula": "HoHg", "space_group": "Pm-3m", "lattice_lengths_A": [3.66, 3.66, 3.66], "face": "(110)", "cells_in_the_ending": 1, "outer_planes_before_relaxing": "HoHg, HoHg at 2.6 Å", "on_the_relaxed_bare_face": "each element's outermost atom lies at a depth of 0.0 Å for Ho and 0.0 Å for Hg", "note": "The lattice lengths are the unstrained crystal's, and the bare levels the strained film's.", "bare_work_function_eV": 3.81}, "fit": "6 cells of HoHg(110) on 5 of YSi(001), with [1-10] along [010], in 112.5 Å² and 120 atoms; the film is strained by +1.7% and −2.6% in the plane and +1.0% along its normal", "values": {"work_of_separation_J_per_m2": 2.11, "shortest_distance_across_A": 2.77, "contact_potential_eV": 0.59}, "standard_errors": {}, "definitions": {"work_of_separation_J_per_m2": "The energy to part the interface into two relaxed slabs, with the film still strained.", "shortest_distance_across_A": "The shortest distance between an atom of the substrate and one of the film.", "contact_potential_eV": "The film's work function less the substrate's, on the bare faces that join."}, "search": ["the learned potential PET-MAD, with D3's dispersion, relaxed 32 placings, and has a work of separation of 2.24 J/m² for this one", "YSi ends, before relaxing and in one cell of its face, in YSi, YSi at 1.9 Å", "HoHg ends, before relaxing and in one cell of its face, in HoHg, HoHg at 2.6 Å", "the potential has no spin, and was given Y in place of Ho"], "other_endings": [], "bonding": "shortest distance across 2.77 Å (Ho–Si, the film's atom first); contacts within 1.17 times their covalent radii and 0.7 Å of both atoms' shortest: Ho–Si 8.0 per nm² at 2.77–3.41 Å, Hg–Y 7.1 per nm² at 2.96–3.49 Å, Ho–Y 0.9 per nm² at 3.52 Å", "structure": {"cell_A": [[0.0, 10.526, 0.0], [-10.691, 5.263, 0.0], [0.0, 0.0, 36.0]], "symbols": "Y Si Y Si Y Si Y Si Y Si Y Si Y Si Y Si Y Si Y Si Y Si Y Si Y Si Y Si Y Si Y Si Y Si Y Si Y Si Y Si Y Si Y Si Y Si Y Si Y Si Y Si Y Si Y Si Y Si Y Si Ho Hg Ho Hg Ho Hg Ho Hg Ho Hg Ho Hg Ho Hg Ho Hg Ho Hg Ho Hg Ho Hg Ho Hg Ho Hg Ho Hg Ho Hg Ho Hg Ho Hg Ho Hg Ho Hg Ho Hg Ho Hg Ho Hg Ho Hg Ho Hg Ho Hg Ho Hg Ho Hg Ho Hg Ho Hg Ho Hg", "substrate_atoms": 60, "positions_from_the_learned_potential_A": [[-6.42, 3.86, 6.6], [-6.42, 11.16, 6.58], [-4.28, 12.01, 8.5], [-4.28, 4.47, 8.51], [-6.41, 3.77, 10.43], [-6.41, 11.29, 10.45], [-4.26, 11.99, 12.35], [-4.29, 4.47, 12.34], [-6.42, 3.76, 14.26], [-6.41, 11.33, 14.23], [-4.27, 11.94, 16.18], [-4.36, 4.48, 16.17], [-4.28, 9.12, 6.6], [-4.28, 5.89, 6.58], [-2.14, 6.75, 8.5], [-2.14, 9.74, 8.51], [-4.28, 9.03, 10.43], [-4.28, 6.03, 10.45], [-2.14, 6.74, 12.35], [-2.12, 9.73, 12.34], [-4.24, 9.02, 14.27], [-4.29, 6.05, 14.27], [-2.17, 6.77, 16.18], [-1.99, 9.76, 16.15], [-2.14, 3.86, 6.6], [-2.14, 11.16, 6.58], [-10.69, 6.75, 8.5], [-10.69, 9.74, 8.51], [-2.14, 3.77, 10.43], [-2.14, 11.29, 10.45], [-10.68, 6.74, 12.35], [-0.02, 4.47, 12.34], [-2.19, 3.76, 14.26], [-2.11, 11.3, 14.28], [-10.66, 6.78, 16.17], [-0.15, 4.5, 16.14], [-0.0, 9.12, 6.6], [-0.0, 5.89, 6.58], [-8.55, 12.01, 8.5], [-8.55, 4.47, 8.51], [-0.0, 9.03, 10.43], [-0.0, 6.03, 10.45], [-8.56, 11.99, 12.35], [-8.54, 4.47, 12.34], [-10.64, 14.28, 14.26], [-0.03, 6.04, 14.28], [-8.56, 11.93, 16.18], [-8.48, 4.48, 16.17], [-8.55, 9.12, 6.6], [-8.56, 5.89, 6.58], [-6.41, 6.75, 8.5], [-6.41, 9.74, 8.51], [-8.55, 9.03, 10.43], [-8.55, 6.03, 10.45], [-6.41, 6.74, 12.34], [-6.41, 9.73, 12.34], [-8.59, 9.02, 14.27], [-8.54, 6.05, 14.27], [-6.42, 6.81, 16.14], [-6.42, 9.81, 16.03], [-10.0, 9.36, 29.38], [-1.09, 6.73, 29.42], [-9.99, 12.0, 26.74], [-1.09, 4.1, 26.75], [-9.99, 9.37, 24.08], [-1.09, 6.74, 24.08], [-10.02, 12.04, 21.55], [-1.1, 4.13, 21.35], [-9.88, 9.43, 18.77], [-1.09, 6.71, 19.01], [-10.0, 14.62, 29.38], [-1.09, 1.47, 29.42], [-9.99, 6.73, 26.74], [-1.09, 9.37, 26.75], [-9.99, 14.63, 24.08], [-1.09, 1.48, 24.08], [-9.93, 6.72, 21.42], [-1.07, 9.39, 21.35], [-10.22, 14.52, 18.39], [-1.08, 1.44, 19.0], [-2.87, 9.36, 29.38], [-4.65, 11.99, 29.42], [-2.86, 1.47, 26.74], [-4.65, 9.37, 26.75], [-2.87, 9.37, 24.08], [-4.65, 12.0, 24.08], [-2.84, 1.51, 21.54], [-4.68, 9.4, 21.46], [-2.98, 9.43, 18.77], [-4.66, 12.08, 19.12], [-2.87, 4.1, 29.38], [-4.65, 6.73, 29.42], [-2.86, 6.73, 26.74], [-4.65, 4.1, 26.75], [-2.87, 4.11, 24.08], [-4.65, 6.74, 24.08], [-2.93, 6.72, 21.43], [-4.62, 4.11, 21.12], [-2.65, 4.0, 18.41], [-4.55, 6.73, 18.66], [-6.43, 9.36, 29.38], [-8.22, 11.99, 29.42], [-6.43, 12.0, 26.74], [-8.22, 9.37, 26.75], [-6.43, 9.37, 24.08], [-8.21, 12.0, 24.08], [-6.43, 12.09, 21.58], [-8.18, 9.4, 21.46], [-6.43, 9.46, 18.8], [-8.21, 12.08, 19.13], [-6.43, 4.1, 29.38], [-8.22, 6.73, 29.42], [-6.43, 6.73, 26.74], [-8.22, 4.1, 26.75], [-6.43, 4.11, 24.08], [-8.21, 6.74, 24.08], [-6.43, 6.66, 21.28], [-8.24, 4.11, 21.1], [-6.43, 4.0, 18.27], [-8.31, 6.73, 18.66]], "relaxed_positions_A": [[-6.42, 3.86, 6.6], [-6.42, 11.16, 6.58], [-4.28, 12.01, 8.5], [-4.28, 4.47, 8.51], [-6.41, 3.77, 10.43], [-6.41, 11.29, 10.45], [-4.27, 11.97, 12.36], [-4.28, 4.43, 12.34], [-6.41, 3.75, 14.29], [-6.41, 11.3, 14.27], [-4.28, 11.92, 16.23], [-4.36, 4.46, 16.22], [-4.28, 9.12, 6.6], [-4.28, 5.89, 6.58], [-2.14, 6.75, 8.5], [-2.14, 9.74, 8.51], [-4.28, 9.03, 10.43], [-4.28, 6.03, 10.45], [-2.14, 6.71, 12.37], [-2.12, 9.7, 12.35], [-4.24, 9.01, 14.32], [-4.29, 6.03, 14.31], [-2.17, 6.74, 16.24], [-1.99, 9.74, 16.2], [-2.14, 3.86, 6.6], [-2.14, 11.16, 6.58], [-10.69, 6.75, 8.5], [-10.69, 9.74, 8.51], [-2.14, 3.77, 10.43], [-2.14, 11.29, 10.45], [-10.69, 6.71, 12.37], [-0.01, 4.43, 12.35], [-2.18, 3.75, 14.31], [-2.11, 11.28, 14.32], [-10.66, 6.75, 16.24], [-0.15, 4.48, 16.19], [-0.0, 9.12, 6.6], [-0.0, 5.89, 6.58], [-8.55, 12.01, 8.5], [-8.55, 4.47, 8.51], [-0.0, 9.03, 10.43], [-0.0, 6.03, 10.45], [-8.56, 11.97, 12.36], [-8.55, 4.44, 12.34], [-10.65, 14.27, 14.31], [-0.02, 6.02, 14.31], [-8.55, 11.91, 16.23], [-8.48, 4.46, 16.21], [-8.55, 9.12, 6.6], [-8.56, 5.89, 6.58], [-6.41, 6.75, 8.5], [-6.41, 9.74, 8.51], [-8.55, 9.03, 10.43], [-8.55, 6.03, 10.45], [-6.41, 6.72, 12.37], [-6.41, 9.69, 12.34], [-8.59, 9.02, 14.32], [-8.54, 6.02, 14.31], [-6.42, 6.79, 16.21], [-6.41, 9.8, 16.09], [-9.99, 9.45, 29.33], [-1.09, 6.82, 29.37], [-9.99, 12.09, 26.69], [-1.09, 4.19, 26.7], [-9.99, 9.46, 24.03], [-1.08, 6.83, 24.03], [-10.0, 12.11, 21.56], [-1.13, 4.17, 21.32], [-9.88, 9.46, 18.81], [-1.09, 6.73, 19.07], [-9.99, 14.71, 29.33], [-1.09, 1.56, 29.37], [-9.99, 6.82, 26.69], [-1.09, 9.46, 26.7], [-9.99, 14.72, 24.03], [-1.08, 1.57, 24.03], [-9.95, 6.77, 21.43], [-1.04, 9.44, 21.3], [-10.2, 14.51, 18.43], [-1.07, 1.47, 19.06], [-2.87, 9.45, 29.33], [-4.65, 12.08, 29.37], [-2.86, 1.56, 26.69], [-4.65, 9.46, 26.7], [-2.86, 9.46, 24.03], [-4.65, 12.09, 24.03], [-2.85, 1.58, 21.57], [-4.67, 9.44, 21.44], [-2.98, 9.46, 18.81], [-4.64, 12.11, 19.17], [-2.87, 4.19, 29.33], [-4.65, 6.82, 29.37], [-2.86, 6.82, 26.69], [-4.65, 4.19, 26.7], [-2.86, 4.2, 24.03], [-4.65, 6.83, 24.03], [-2.91, 6.78, 21.44], [-4.61, 4.18, 21.05], [-2.66, 3.99, 18.45], [-4.57, 6.72, 18.77], [-6.43, 9.45, 29.33], [-8.21, 12.08, 29.37], [-6.42, 12.09, 26.69], [-8.21, 9.46, 26.7], [-6.43, 9.46, 24.03], [-8.21, 12.09, 24.03], [-6.43, 12.18, 21.59], [-8.18, 9.43, 21.45], [-6.43, 9.56, 18.85], [-8.22, 12.11, 19.17], [-6.43, 4.19, 29.33], [-8.21, 6.82, 29.37], [-6.42, 6.82, 26.69], [-8.21, 4.19, 26.7], [-6.43, 4.2, 24.03], [-8.21, 6.83, 24.03], [-6.43, 6.73, 21.28], [-8.25, 4.18, 21.04], [-6.42, 3.98, 18.34], [-8.28, 6.72, 18.77]], "largest_force_eV_per_A": 0.033}, "run_times": ["structure search with the learned potential PET-MAD and D3 (120 atoms): 115 s on 16 vCPUs (AMD EPYC).", "r²SCAN+rVV10 relaxation of a slab in our DFT code, 3 runs (60 to 120 atoms): 34 to 348 s each on 16 vCPUs (AMD EPYC).", "r²SCAN+rVV10 single point of a slab in our DFT code, 3 runs (60 to 120 atoms): 41 to 495 s each on 16 vCPUs (AMD EPYC)."]}